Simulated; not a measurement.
{"material": "amorphous Nb₀.₆Ga₀.₄O₂.₁ on 4H-SiC", "family": "amorphous insulators on GaN and silicon carbide", "design": {"channel": "4H-SiC", "host": "Nb", "guest": "Ga", "share": 0.4, "nitrogen": 0}, "what": "one cell of amorphous Nb₀.₆Ga₀.₄O₂.₁", "formula": "Ga14Nb20O71", "method": "Quenched from the melt with the learned potential PET-MAD, which also gave the vibrations, and relaxed with its cell in r²SCAN (our DFT code). The gap with vibrations is from one snapshot, so its difference from the gap at rest is noisy. A gap is at Γ. It passes over one filled level for every 20 anions, and up to as many empty ones that are spread over fewer than ten atoms. The number of empty levels that are passed over is 0 in r²SCAN, 0 in HSE06, and in dielectric-dependent PBE0 0 at rest and 1 in the snapshot. So those four gaps may not all end on the same level. With no empty level passed over in each, and the same filled ones, the gaps would be 3.34, 4.42, 5.40 and 5.27 eV. Our DFT code is version 0.2.0, and VASP is version 6.6.1, in our patched build r10. PET-MAD gives forces in two ways, as the gradient of its energy and by a quicker direct prediction, which needn't agree with it. This cell was quenched with the gradient, and the glasses in the method's own check against measurements with the direct forces. The optical permittivity is from r²SCAN in VASP.", "check_against_measurements": {"summary": "Barriers for holes were compared with 18 photoemission values from three groups, mostly of simple oxides on GaN. A change of insulator within one group's values was 0.63 eV off, against 1.03 eV for predicting no change, but among the metal oxides alone it was hardly better than predicting no change. Barriers for electrons failed the same check (1.6 eV off, no better than no change), and oxynitrides, the interface's own dipole and the other properties are unchecked.", "properties": {"barrier for holes": {"bar": "missed, with an error in a change of 0.63 eV, where 0.5 was allowed and predicting no change gives 1.03", "least_change_taken_as_resolved": "0.65 eV"}}, "failed": {"barrier for electrons": "an error in a change of 1.63 eV, against a bar of 0.50 and 1.60 for predicting no change"}}, "known_limit": "Against 12 measured cases on GaN and SiC, ten of this method's conduction edges were within about 0.8 eV, as often high as low. MgO's was about 3 eV too low, and that of an oxide of Al and Ti 1.5 eV too high. So a change in the barrier for electrons between insulators was no better than predicting none.", "caveats": ["By our own rule, a cell is partly crystallised if its cations' strongest Bragg peak is over half a perfect crystal's. Glassy ones have 0.15 to 0.4 of it, and some lie between.", "The hybrid's gaps of these glasses can miss those of real films by about 2 eV either way. Silica's is 9.9 eV against a measured 8.9 (Afanas'ev and Stesmans, 2000), and MgO's barriers on GaN are 2.3 eV for holes and 0.1 for electrons, against a measured 1.2 and 2.8 (Supardan and colleagues, 2019)."], "quench_ps": 14.7, "partly_crystallised": false, "density_g_cm3": 4.128, "optical_permittivity_zz": 3.661, "gap_ev": {"r2scan": 3.343, "hse06": 4.417, "dielectric_dependent_pbe0": 5.4, "dielectric_dependent_pbe0_with_vibrations": 5.37}, "cations": {"Ga": {"anions_around": 4.286, "median_bond_angstrom": 1.871}, "Nb": {"anions_around": 5.25, "median_bond_angstrom": 1.942}}, "largest_force_left_ev_angstrom": 0.049, "structure_from_learned_potential": {"lattice_angstrom": [[11.733, 0.0, 0.0], [0.0, 11.733, 0.0], [0.0, 0.0, 11.733]], "sites_fractional": [["O", 0.3678, 0.7188, 0.6589], ["Ga", 0.6324, 0.533, 0.8078], ["Nb", 0.6755, 0.7933, 0.8504], ["O", 0.9934, 0.5399, 0.8682], ["Ga", 0.1563, 0.9914, 0.538], ["O", 0.9651, 0.2867, 0.77], ["O", 0.5559, 0.7323, 0.5085], ["Ga", 0.7709, 0.5163, 0.6062], ["O", 0.8736, 0.6308, 0.0756], ["O", 0.605, 0.5565, 0.6469], ["Nb", 0.1869, 0.8138, 0.1854], ["O", 0.975, 0.263, 0.3951], ["O", 0.3616, 0.1485, 0.2973], ["Nb", 0.4873, 0.8501, 0.167], ["O", 0.2147, 0.7139, 0.3051], ["O", 0.357, 0.5791, 0.8515], ["O", 0.5459, 0.1857, 0.9465], ["O", 0.1684, 0.6824, 0.0796], ["O", 0.1225, 0.8695, 0.6218], ["Nb", 0.6576, 0.0192, 0.3917], ["O", 0.9985, 0.49, 0.3798], ["O", 0.173, 0.9013, 0.0343], ["Nb", 0.5486, 0.3439, 0.0387], ["O", 0.0366, 0.0321, 0.438], ["O", 0.7231, 0.9122, 0.4834], ["O", 0.407, 0.3004, 0.1053], ["O", 0.5821, 0.9307, 0.2757], ["O", 0.514, 0.9656, 0.0613], ["O", 0.6255, 0.7401, 0.1194], ["O", 0.7637, 0.4238, 0.477], ["O", 0.3354, 0.8872, 0.2067], ["Nb", 0.7892, 0.7123, 0.1774], ["Nb", 0.9145, 0.1266, 0.4418], ["Nb", 0.2077, 0.0351, 0.9664], ["O", 0.1392, 0.6359, 0.6945], ["O", 0.8443, 0.4288, 0.2511], ["O", 0.9383, 0.5063, 0.6187], ["O", 0.8005, 0.1482, 0.9794], ["Nb", 0.398, 0.7369, 0.8792], ["O", 0.3814, 0.5688, 0.4519], ["Nb", 0.5584, 0.2438, 0.7664], ["O", 0.5691, 0.2998, 0.615], ["O", 0.2158, 0.1373, 0.0919], ["O", 0.5242, 0.3712, 0.4084], ["O", 0.5522, 0.669, 0.8399], ["O", 0.8274, 0.3905, 0.9646], ["Nb", 0.8436, 0.9979, 0.9412], ["Ga", 0.6531, 0.3108, 0.4667], ["O", 0.6995, 0.5991, 0.2748], ["O", 0.0582, 0.4651, 0.1401], ["Nb", 0.2896, 0.234, 0.1951], ["Ga", 0.928, 0.9611, 0.2097], ["O", 0.2364, 0.4379, 0.9593], ["O", 0.1081, 0.0979, 0.8641], ["Nb", 0.0051, 0.1365, 0.7288], ["Nb", 0.0009, 0.3625, 0.2627], ["O", 0.716, 0.7986, 0.7023], ["Ga", 0.7027, 0.769, 0.546], ["O", 0.5146, 0.0937, 0.7499], ["O", 0.6757, 0.9751, 0.8866], ["Nb", 0.5203, 0.029, 0.907], ["Nb", 0.8493, 0.5398, 0.3696], ["O", 0.7256, 0.1742, 0.4303], ["O", 0.3344, 0.2411, 0.5291], ["O", 0.2987, 0.509, 0.2003], ["Nb", 0.192, 0.5245, 0.0847], ["Ga", 0.2158, 0.7735, 0.6877], ["O", 0.1691, 0.3094, 0.2615], ["O", 0.5104, 0.8632, 0.8471], ["Ga", 0.373, 0.1129, 0.4567], ["O", 0.1715, 0.4011, 0.7293], ["O", 0.3528, 0.032, 0.907], ["Nb", 0.3134, 0.4327, 0.7949], ["Ga", 0.4301, 0.3573, 0.5321], ["O", 0.0627, 0.8887, 0.2423], ["Ga", 0.8221, 0.326, 0.8188], ["Ga", 0.3332, 0.6152, 0.3136], ["Ga", 0.8165, 0.2718, 0.0729], ["O", 0.5773, 0.3985, 0.8798], ["O", 0.8907, 0.6821, 0.303], ["O", 0.7129, 0.2236, 0.7807], ["O", 0.1244, 0.1199, 0.6345], ["Ga", 0.5683, 0.6031, 0.1918], ["O", 0.7907, 0.6446, 0.5112], ["O", 0.7431, 0.6286, 0.8798], ["Nb", 0.4637, 0.6251, 0.5772], ["O", 0.5281, 0.067, 0.4582], ["O", 0.4576, 0.6917, 0.2542], ["O", 0.8954, 0.1269, 0.6012], ["O", 0.3932, 0.3003, 0.8096], ["Ga", 0.86, 0.5489, 0.9461], ["O", 0.2658, 0.8109, 0.8331], ["O", 0.9497, 0.9975, 0.0589], ["O", 0.916, 0.015, 0.8031], ["O", 0.8086, 0.8652, 0.1851], ["O", 0.2924, 0.9874, 0.4745], ["O", 0.3921, 0.4665, 0.6482], ["O", 0.4088, 0.7577, 0.033], ["Nb", 0.0501, 0.5134, 0.7237], ["O", 0.9406, 0.254, 0.1621], ["O", 0.541, 0.4926, 0.0912], ["O", 0.8417, 0.0443, 0.3135], ["O", 0.8084, 0.8314, 0.94], ["O", 0.763, 0.4519, 0.7479], ["O", 0.6679, 0.2935, 0.1234]]}, "structure_after_r2scan": {"lattice_angstrom": [[11.871, 0.405, -0.062], [0.405, 11.566, -0.349], [-0.062, -0.349, 11.658]], "sites_fractional": [["O", 0.3495, 0.7404, 0.6784], ["Ga", 0.6241, 0.5178, 0.7967], ["Nb", 0.697, 0.7991, 0.8535], ["O", 0.977, 0.5692, 0.8603], ["Ga", 0.1736, 0.0154, 0.5396], ["O", 0.9608, 0.2654, 0.7844], ["O", 0.5492, 0.7424, 0.5422], ["Ga", 0.7759, 0.5021, 0.6073], ["O", 0.8633, 0.6327, 0.071], ["O", 0.6128, 0.5351, 0.6335], ["Nb", 0.1864, 0.8117, 0.1956], ["O", 0.9775, 0.2564, 0.3835], ["O", 0.3801, 0.1259, 0.2964], ["Nb", 0.4798, 0.8616, 0.1668], ["O", 0.2254, 0.7277, 0.3231], ["O", 0.3173, 0.5974, 0.8622], ["O", 0.5416, 0.1861, 0.9398], ["O", 0.1826, 0.6747, 0.0915], ["O", 0.1201, 0.9231, 0.6449], ["Nb", 0.6622, 0.0159, 0.396], ["O", 0.9825, 0.4833, 0.369], ["O", 0.1645, 0.9031, 0.0546], ["Nb", 0.5427, 0.3389, 0.0356], ["O", 0.0611, 0.0349, 0.4265], ["O", 0.7259, 0.897, 0.4767], ["O", 0.4183, 0.2921, 0.1205], ["O", 0.5801, 0.9377, 0.2752], ["O", 0.4945, 0.9756, 0.0629], ["O", 0.6175, 0.74, 0.1203], ["O", 0.7675, 0.4096, 0.4692], ["O", 0.3305, 0.8924, 0.2116], ["Nb", 0.7782, 0.7114, 0.1804], ["Nb", 0.9274, 0.1204, 0.4354], ["Nb", 0.2136, 0.9998, 0.9502], ["O", 0.1148, 0.6756, 0.6894], ["O", 0.8477, 0.4092, 0.2296], ["O", 0.938, 0.5081, 0.62], ["O", 0.8162, 0.1837, 0.9661], ["Nb", 0.3898, 0.7366, 0.8701], ["O", 0.3908, 0.5802, 0.4736], ["Nb", 0.5583, 0.2322, 0.7582], ["O", 0.5646, 0.2945, 0.6119], ["O", 0.2497, 0.1139, 0.0752], ["O", 0.522, 0.3722, 0.4086], ["O", 0.5096, 0.6413, 0.7881], ["O", 0.8243, 0.4051, 0.97], ["Nb", 0.8388, 0.02, 0.9343], ["Ga", 0.6501, 0.3086, 0.4675], ["O", 0.6923, 0.5814, 0.2585], ["O", 0.0788, 0.4599, 0.1468], ["Nb", 0.308, 0.2089, 0.1905], ["Ga", 0.9187, 0.9462, 0.1985], ["O", 0.2646, 0.4261, 0.9693], ["O", 0.1051, 0.0738, 0.8674], ["Nb", 0.0144, 0.1227, 0.726], ["Nb", 0.0195, 0.3484, 0.2579], ["O", 0.7275, 0.7917, 0.7022], ["Ga", 0.7002, 0.7649, 0.5469], ["O", 0.5279, 0.0755, 0.7441], ["O", 0.6805, 0.9801, 0.9099], ["Nb", 0.5112, 0.0243, 0.9008], ["Nb", 0.8288, 0.5266, 0.3581], ["O", 0.7281, 0.1689, 0.4304], ["O", 0.3344, 0.2558, 0.5193], ["O", 0.3083, 0.5088, 0.2247], ["Nb", 0.2109, 0.5145, 0.1014], ["Ga", 0.1997, 0.8025, 0.6987], ["O", 0.1818, 0.2892, 0.258], ["O", 0.5258, 0.8526, 0.8565], ["Ga", 0.3834, 0.1157, 0.4594], ["O", 0.1661, 0.4238, 0.7362], ["O", 0.3553, 0.0336, 0.8841], ["Nb", 0.3099, 0.4344, 0.8006], ["Ga", 0.4287, 0.3688, 0.5327], ["O", 0.0461, 0.8658, 0.243], ["Ga", 0.8169, 0.3062, 0.837], ["Ga", 0.3484, 0.6266, 0.3332], ["Ga", 0.8253, 0.3056, 0.0911], ["O", 0.5724, 0.3906, 0.8712], ["O", 0.8667, 0.6775, 0.3109], ["O", 0.7118, 0.2151, 0.7694], ["O", 0.1319, 0.1491, 0.6351], ["Ga", 0.5598, 0.6045, 0.1779], ["O", 0.7781, 0.628, 0.5058], ["O", 0.709, 0.6324, 0.8871], ["Nb", 0.467, 0.6357, 0.6073], ["O", 0.5383, 0.0694, 0.4735], ["O", 0.4581, 0.699, 0.2591], ["O", 0.9079, 0.1155, 0.5933], ["O", 0.3918, 0.2945, 0.7927], ["Ga", 0.845, 0.5536, 0.933], ["O", 0.2525, 0.8445, 0.8508], ["O", 0.9342, 0.0031, 0.059], ["O", 0.9075, 0.016, 0.7963], ["O", 0.7944, 0.8655, 0.1706], ["O", 0.3117, 0.9905, 0.4873], ["O", 0.3898, 0.4766, 0.6621], ["O", 0.4133, 0.7624, 0.0245], ["Nb", 0.0468, 0.5443, 0.7215], ["O", 0.9664, 0.2487, 0.1434], ["O", 0.5177, 0.4982, 0.0726], ["O", 0.8489, 0.0285, 0.3205], ["O", 0.832, 0.8312, 0.9157], ["O", 0.7721, 0.4459, 0.7568], ["O", 0.6677, 0.3026, 0.1172]]}, "run_times": ["r²SCAN and HSE06 on the channel's crystal in our DFT code (8 atoms): 8 s on 16 vCPUs (Intel Xeon).", "melt and quench of the insulator on the channel with PET-MAD, 10 runs (279 atoms): 1,047 to 1,952 s each on 16 vCPUs (AMD EPYC, Intel Xeon).", "r²SCAN relaxation of the stack in our DFT code, 10 runs (375 atoms): 314 to 676 s each on 16 vCPUs (AMD EPYC, Intel Xeon).", "melt, quench and vibrations of the glass with PET-MAD, on its energy's gradient, 6 runs (105 atoms): 4,469 to 4,673 s each on 4 vCPUs (AMD EPYC).", "r²SCAN relaxation of the glass in our DFT code, 6 runs (105 atoms): 215 to 666 s each on 16 vCPUs (AMD EPYC, Intel Xeon).", "levels of the glass in our DFT code, once with HSE06 and twice with dielectric-dependent PBE0, 6 runs (105 atoms): 291 to 529 s each on 16 vCPUs (AMD EPYC, Intel Xeon)."]}